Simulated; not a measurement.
{"formula": "Cs2EuCl4", "space_group": "I4/mmm", "property": "Bader charges", "method": {"name": "r²SCAN+rVV10, with Bader's analysis of the density", "program": "our DFT code", "known_error": "In our tests on over 100 crystals, our DFT code's and VASP's mean charges of an element differed by 0.01 e in the median, and by about 0.3 e at most, in perchlorates, where our DFT code's match a calculation with all the electrons."}, "notes": ["A Bader charge is not an oxidation state: in a salt it's usually smaller, and in an alloy it also counts how the atoms share the space.", "Our own script averages the atoms' charges, and gives any maximum of the density on a bond between two like atoms of a non-metal or metalloid to those atoms.", "The remaining notes are on the crystal's structure and ground state.", "r²SCAN can make the volume of a compound of divalent Eu 5% too small.", "r²SCAN puts europium's filled 4f states too high, so the real gap may be much wider than r²SCAN's.", "r²SCAN+rVV10 can choose the wrong magnetic order, or give one to a crystal that really has none."], "caution": "The crystal's structure or ground state is in some doubt; see the notes after the results.", "structure": {"cell": {"a": 5.536, "c": 17.249}, "sites": [["Cs", "4e", 0, 0, 0.3588], ["Eu", "2a", 0, 0, 0], ["Cl", "4c", 0, 0.5, 0], ["Cl", "4e", 0, 0, 0.1638]], "relaxed_in": "r²SCAN+rVV10", "starting_structure": "a calculated one, made by putting other elements into a structure from the Materials Project or the Crystallography Open Database and relaxing it with the learned potential PET-OMat"}, "values": {"mean_charges_e": {"Cs": 0.88, "Eu": 1.56, "Cl": -0.83}, "mean_basin_volumes_Å3": {"Cs": 40.8, "Eu": 19.2, "Cl": 36.9}}, "ground_state": {"method": "r²SCAN+rVV10", "program": "our DFT code", "energy_above_hull_meV_per_atom": 25, "magnetic_order": "ferromagnetic", "kind_of_order_is_decided_in_this_method": false}, "notes_on_the_results": {"notes": ["The basins leave out 6% of the cell, where the density is under 0.001 electrons per bohr³.", "The remaining notes are on the crystal's structure and ground state.", "The magnetic order is undecided, since the lowest states are too close to rank with confidence."]}, "run_times": {"this_property": ["Our DFT code, r²SCAN+rVV10 single point with Bader charges (7 atoms, 200 k-points, spin-polarised): 1.8 min on 4 vCPUs (Intel Xeon)."]}}